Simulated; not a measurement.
{"formula": "V2GeC", "space_group": "P6_3/mmc", "property": "relaxed structure and ground state", "method": {"name": "SCAN", "program": "VASP 6.6.1", "in_general": "The crystal is relaxed with density functional theory in VASP, a plane-wave PAW code, using SCAN, a meta-GGA functional, with spin. DFT starts from a learned potential's guess (PET-MAD or PET-OMat) where that lies near the starting structure, and from the starting structure too where the guess goes far. A few collinear magnetic orders are tried wherever a moment survives, and the relaxation keeps the starting symmetry unless such an order lowers it. All this is at 0 K, for perfectly ordered crystals, without zero-point energy, spin–orbit coupling, a Hubbard U or long-range dispersion forces. VASP gives the energies, forces and stresses, and our own optimiser moves the atoms and the cell, with the stress corrected for the finite cutoff."}, "structure": {"cell": {"a": 2.991, "c": 11.965}, "sites": [["V", "4f", "1/3", "2/3", 0.5894], ["Ge", "2c", "1/3", "2/3", 0.25], ["C", "2a", 0, 0, 0]], "relaxed_in": "SCAN", "starting_structure": "a calculated one from the Materials Project", "before_relaxation": {"space_group": "P6_3/mmc", "cell": {"a": 3.005, "c": 12.024}, "sites": [["V", "4f", "1/3", "2/3", 0.5892], ["Ge", "2c", "1/3", "2/3", 0.25], ["C", "2a", 0, 0, 0]]}}, "values": {"volume_Å3_per_atom": 11.59, "density_g_per_cm3": 6.68, "formation_energy_eV_per_atom": -0.552, "band_gap_eV": 0.0, "magnetic_order": "none"}, "notes_on_the_results": {"notes": ["Relaxed V₂GeC: space group P6_3/mmc, 8 atoms in the primitive cell, 11.59 Å³ per atom, 6.68 g/cm³", "Neighbours: V has 3 C at 2.03 Å, 3 Ge at 2.58 Å and 9 V (3 at 2.75 and 6 at 2.99 Å). Ge has 6 V at 2.58 Å and 6 Ge at 2.99 Å [distorted anticuboctahedron]. C has 6 V at 2.03 Å [CV₆ octahedron, angles 85 to 95°].", "Formation energy: −0.552 eV per atom, from bcc V (space group Im-3m, ferromagnetic in SCAN, unlike the real metal), Ge (space group Fd-3m) and graphite (space group P6_3/mmc).", "Magnetism: no moments. No lower state came from starting with parallel or opposed spins. The relaxation ended with a net 0.07 μB in its cell of 8 atoms, which counts as only a trace, so the final run had no spin.", "Band gap (SCAN): none, so it is a metal. The density of states at the Fermi level, averaged over about 0.1 eV, is 0.59 per eV per atom."]}, "run_times": {"this_calculation": ["VASP, SCAN single point, 10 runs (8 atoms): from 3.1 min (363 k-points, light settings) to 11 min (363 k-points, spin-polarised, light settings) on 4 vCPUs (AMD EPYC), summing to 75 min.", "VASP, SCAN single point, 2 runs (16 atoms, 162 k-points, spin-polarised, light settings): 12 to 13 min each on 16 vCPUs (AMD EPYC).", "The learned potential PET-OMat, finite-difference Hessian to precondition DFT's relaxation, 3 runs (8 atoms): 9 to 11 s each on 4 vCPUs (AMD EPYC), summing to 29 s.", "VASP, SCAN relaxation, 3 runs (8 atoms): from 6.4 min (676 k-points, 3 steps) to 17 min (300 k-points, spin-polarised, 4 steps) on 16 vCPUs, summing to 36 min.", "VASP, SCAN single point with band energies (8 atoms, 676 k-points, bands at 124 k-points): 5.8 min on 16 vCPUs (AMD EPYC).", "Together these used 23 vCPU-hours."]}}